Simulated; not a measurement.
{"formula": "Ca2RhCu", "space_group": "P2_1/m", "property": "optical response and colour of a metal", "method": {"name": "r²SCAN", "program": "dft", "known_error": "In our tests on 21 metals, its reflectance near 633 nm missed the measured one by 4 percentage points in the median, but by 19 to 28 in copper, TiN and AuAl₂, and in an earlier test by 38 in VN."}, "notes": ["The spectrum is that of independent particles, without local fields or spin–orbit coupling. The free electrons' damping isn't calculated, but taken as 0.1 eV. The transitions between bands are smeared by 0.1 eV, and their lifetimes, which would smooth peaks and dips, are left out.", "A reflectance is a flat surface's at normal incidence, and the colour is that of its mirror reflection in daylight. They and ε are means over polarisations. The film is free-standing and has that mean ε, and the sunlight is AM1.5G. The sphere is far smaller than the wavelength, and a value for a range is a mean over photon energy. The dip is the lowest clear local minimum from 390 to 750 nm, and its place is only rough.", "r²SCAN puts the filled d bands of Cu too high, so any transitions from them begin too low, in a true metal by some tenths of an eV.", "The lowest plasmon is taken as the first energy at which ε₁ rises through zero with an ε₂ under 2, or under 5 if that zero is sharp. The strongest peak of energy loss can lie far higher. Over 8 eV ε₁ often grazes zero, so the plasmon can be many eV wide, and another zero could have counted. Its energy hasn't been tested against measurement."], "values": {"unscreened_plasma_energy_of_free_electrons_eV": 2.69, "least_unscreened_plasma_energy_over_polarisations_eV": 2.28, "polarisation_of_plasmon_and_onset": "in the direction in which the crystal conducts best", "lowest_plasmon_eV": 8.34, "interband_onset_eV": null, "reflectance_percent": {"450 nm": 46, "550 nm": 49, "633 nm": 51, "650 nm": 52}, "permittivity_at_633_nm": {"ε1": -2.2, "ε2": 14}, "dip_in_reflectance": {"wavelength_nm": 440, "reflectance_percent": 46}, "interband_ε2": {"0.5 eV": 54, "0.75 eV": 32, "1 eV": 26, "1.25 eV": 22, "1.5 eV": 18, "2 eV": 13, "3 eV": 10, "5 eV": 3.3}, "plasmonic_quality_−ε1/ε2_at_633_nm": 0.16, "colour_CIELAB": {"L*": 75, "a*": 0, "b*": 2, "C*": 2}, "sunlight_absorbed_by_an_opaque_piece_percent": 46, "daylight_through_a_10_nm_film_percent": 34, "width_of_hyperbolic_range_eV": 0.0, "absorption_of_a_small_sphere_in_water_um2_per_um3": {"400 to 700 nm": 21, "700 to 1350 nm": 6.7}, "mean_interband_ε2_from_800_to_2500_nm": 29}, "structure": {"cell": {"a": 5.661, "b": 4.18, "c": 8.123, "beta": 108.93}, "sites": [["Ca", "2e", 0.2025, 0.25, 0.4249], ["Ca", "2e", 0.7208, 0.25, 0.9336], ["Rh", "2e", 0.1633, 0.25, 0.7778], ["Cu", "2e", 0.6536, 0.25, 0.2812]], "relaxed_in": "r²SCAN", "starting_structure": "a calculated one from the Alexandria database"}, "ground_state": {"method": "r²SCAN", "program": "dft", "energy_above_hull_meV_per_atom": 35, "magnetic_order": "none"}, "notes_on_the_results": {"notes": ["The free electrons' plasma energy is 2.69 eV (3.0 along b, 2.8 at 17° from a and 2.3 at 36° from c). The plasmon is given for light polarised in the direction in which the crystal conducts best. With the transitions between bands, the lowest plasmon lies at 8.34 eV, where that polarisation's ε₁ rises through zero and ε₂, with the free electrons' part, is 1.2.", "For light polarised in the direction in which the crystal conducts best, the ε₂ of the transitions between bands is already over 1 at 0.3 eV, the lowest energy that is looked at, so no onset is given. A clear window, in which it stays under 1 just above the plasmon, is looked for only where the plasmon lies under 5 eV.", "At 633 nm, by axis, ε is −7.4 + 16i along b, −2.8 + 12i at 43° from c and 3.4 + 13i at 24° from a. Depending on the polarisation, the reflectance runs from 43 to 61%, a contrast of 18 points.", "Between 0.5 and 5 eV, a small sphere of it in water absorbs with its most prominent peak at 4.76 eV, where its cross-section for each volume is 143 μm² per μm³ and ε is −3.0 + 2.2i for the polarisation that absorbs most. The sphere's plasmon needs ε₁ near −3.5 and a small ε₂.", "From 0.45 eV to 3.18 eV, ε₁ is negative for one polarisation and positive for another, and that is the widest of several such stretches. But to count as hyperbolic it has to be larger in size than ε₂ in both, and no such range is 0.05 eV wide. Within that stretch it comes nearest at 0.84 eV, where ε is −24 + 43i along b and 12 + 22i at 41° from c."]}, "run_times": {"this_property": ["r²SCAN single point with independent-particle optics (8 atoms, 324 k-points, 139 bands, k·p interpolation between the k-points): 2.0 min on 4 vCPUs (AMD EPYC)."]}}